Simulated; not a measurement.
{"formula": "AgBiCr4O14", "space_group": "I4", "property": "electric field gradients and quadrupole couplings", "method": {"name": "r²SCAN", "program": "dft", "known_error": "In our tests on 74 crystals, 83 quadrupole couplings of various elements lay typically 10% from the measured ones, and within 25% four times in five, though small ones can be far off."}, "notes": ["The gradients are for atoms at rest. Vzz is the tensor's principal value of largest size. A coupling is the size of eQVzz/h, for the isotope's tabulated quadrupole moment Q (Stone, IAEA, INDC(NDS)-0833, 2021, and for Bi arXiv:2503.19488). A site's number counts its element's sites in the structure's order. The gradients are calculated with harder PAW data than usual, which can change the gradients at elements other than Bi by about a tenth.", "Spin–orbit coupling is left out, which can move the gradients at and beside Bi. In our tests it moved some heavy elements' by next to nothing, and Bi's in Bi₂Se₃ by over half.", "The remaining notes are on the crystal's structure and ground state.", "With spin–orbit coupling a gap in r²SCAN is usually too narrow, so it needn't be nearer the real one than the gap without."], "caution": "Some of these results are doubtful; see the notes after them.", "structure": {"cell": {"a": 8.535, "c": 8.06}, "sites": [["Ag", "2a", 0, 0, -0.0071], ["Bi", "2a", 0, 0, 0.411], ["Cr", "8c", 0.1205, 0.3379, 0.7105], ["O", "4b", 0, 0.5, 0.1858], ["O", "8c", 0.0723, 0.246, 0.8743], ["O", "8c", 0.0994, 0.2255, 0.5492], ["O", "8c", 0.103, 0.8016, 0.223]], "relaxed_in": "r²SCAN", "starting_structure": "a measured one from the Crystallography Open Database"}, "values": {"sites": {"Ag": {"Vzz_1e21_V_per_m2": 5.6, "asymmetry": 0.0}, "Bi": {"Vzz_1e21_V_per_m2": 6.94, "asymmetry": 0.0, "Vzz_axis": "along c", "isotope": "209Bi", "quadrupole_coupling_size_MHz": 70.8, "highest_NQR_line_MHz": 11.8}, "Cr": {"Vzz_1e21_V_per_m2": 2.92, "asymmetry": 0.28, "isotope": "53Cr", "quadrupole_coupling_size_MHz": 10.6, "highest_NQR_line_MHz": 5.37}, "O1": {"Vzz_1e21_V_per_m2": 7.27, "asymmetry": 0.07, "isotope": "17O", "quadrupole_coupling_size_MHz": 4.5, "highest_NQR_line_MHz": 1.35}, "O2": {"Vzz_1e21_V_per_m2": -3.72, "asymmetry": 0.24, "isotope": "17O", "quadrupole_coupling_size_MHz": 2.3, "highest_NQR_line_MHz": 0.683}, "O3": {"Vzz_1e21_V_per_m2": 4.68, "asymmetry": 0.96, "isotope": "17O", "quadrupole_coupling_size_MHz": 2.9, "highest_NQR_line_MHz": 0.772}, "O4": {"Vzz_1e21_V_per_m2": 4.45, "asymmetry": 0.83, "isotope": "17O", "quadrupole_coupling_size_MHz": 2.75, "highest_NQR_line_MHz": 0.749}}}, "ground_state": {"method": "r²SCAN", "program": "dft", "energy_above_hull_meV_per_atom": 0, "magnetic_order": "none"}, "notes_on_the_results": {"notes": ["By Löwdin's projections, Bi's p orbital along the axis of Vzz holds 0.45 electrons, and the two across it 0.47 each on average. These counts move charge from anions to cations, so they compare only between sites with like neighbours, and to about 0.03 electron. So small an imbalance says little about the gradient.", "Where the asymmetry is near 1, Vzz's sign and axis say little.", "The remaining notes are on the crystal's structure and ground state.", "Without spin–orbit coupling, a wide gap in r²SCAN of an oxide of Bi is typically within about 10% of the measured edge of absorption."]}, "run_times": {"this_property": ["r²SCAN single point with electric field gradients (20 atoms, 5×5×5 k-mesh, 800 eV cutoff): 42 s on 4 vCPUs (AMD EPYC).", "r²SCAN single point (20 atoms, 5×5×5 k-mesh): 21 s on 4 vCPUs (AMD EPYC).", "Together these used 4.2 vCPU-minutes."]}}